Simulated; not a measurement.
{"formula": "LaNi4In6", "space_group": "I-42m", "property": "plasma frequency and Fermi velocity", "method": {"name": "r²SCAN", "program": "The DFT code and BoltzTraP2 26.3.1", "known_error": "In our tests on 28 metals, its plasma frequencies missed the measured ones by 13% in the median and were mostly too high, most of all in the magnets Fe and FeSn, at 1.7 and 2.6 times the measured."}, "notes": ["BoltzTraP2 interpolated the bands from 102 irreducible k-points. The sums over the Fermi surface are at 300 K, without spin–orbit coupling. The plasma frequency is Drude's, unscreened. All electrons are taken to have one mean free path λ, which isn't calculated. Correlations that make electrons heavier are left out."], "values": {"plasma_frequency_eV": 2.2, "rms_fermi_velocity_1e5_m_per_s": 3.39, "resistivity_times_mean_free_path_1e-16_ohm_m2": 35.4, "lowest_plasma_frequency_eV": 1.99, "highest_plasma_frequency_eV": 2.3, "resistivity_times_mean_free_path_along_best_axis_1e-16_ohm_m2": 32.3, "resistivity_times_mean_free_path_along_worst_axis_1e-16_ohm_m2": 44.1}, "structure": {"cell": {"a": 6.724, "c": 9.523}, "sites": [["La", "2a", 0, 0, 0], ["Ni", "8i", 0.1625, 0.1625, 0.4283], ["In", "4c", 0, 0.5, 0], ["In", "8i", 0.183, 0.183, 0.7067]], "relaxed_in": "r²SCAN", "starting_structure": "a calculated one from the Alexandria database"}, "ground_state": {"method": "r²SCAN", "program": "dft", "energy_above_hull_meV_per_atom": 2, "magnetic_order": "none"}, "notes_on_the_results": {"notes": ["The plasma frequency is 2.30 eV in the ab plane and 1.99 along c, with a root mean square of 2.20. On their own k-mesh, these sums have 0.32 states per eV and atom at the Fermi level.", "The resistivity times λ is 32.3 × 10⁻¹⁶ Ω m² in the ab plane and 44.1 along c, with a harmonic mean of 35.4."]}, "run_times": {"this_property": ["r²SCAN single point with band energies (11 atoms, 200 k-points, bands at 40 k-points): 32 s on 4 vCPUs (AMD EPYC).", "r²SCAN single point with band energies, 2 runs (11 atoms, 200 k-points): 15 s (bands at 102 k-points) and 36 s (bands at 320 k-points) on 16 vCPUs (AMD EPYC).", "BoltzTraP2, band interpolation and Boltzmann transport, 2 runs (11 atoms, 7 bands): 3 s (40 irreducible k-points) and 3 s (102 irreducible k-points) on 4 vCPUs (Intel Xeon).", "Together these used 16 vCPU-minutes."]}}